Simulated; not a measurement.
{"formula": "Pb3O4", "space_group": "P4_2/mbc", "property": "the gap in a hybrid whose exact exchange follows the crystal's screening at every distance", "method": {"name": "a range-separated dielectric-dependent hybrid, starting from the crystal as relaxed in r²SCAN", "program": "dft", "run_in": "DD-RSH-CAM with spin–orbit coupling", "in_general": "DD-RSH-CAM (Chen et al., 2018, Phys. Rev. Materials 2, 073803) has full exact exchange at short range, and at long range a share 1/ε∞, by r²SCAN. Elements beyond Ni bring spin–orbit coupling, except beside some lanthanides. Zero-point motion is omitted. On 37 semiconductors without O or Cu, at measured cells, its mean error was 0.16 eV, and plain HSE06's 0.22. Many oxides' gaps are 0.5 to 1 eV too wide. The DFT code gives the permittivity, the screening and the levels. Our own scripts fit the range, and find the band edges, taking levels between the k-mesh's points from a like hybrid of shorter range."}, "notes": ["The DFT code calculated the crystal as relaxed in r²SCAN, with no atom moved, and made its orbitals self-consistent in the dielectric-dependent hybrid DD-RSH-CAM. Here its share of exact exchange falls from 100% at short range to 19.0% at long range, and the rest is PBE's. The share is half way down when two electrons are 0.39 Å apart."], "values": {"band_gap_by_DD-RSH-CAM_in_eV": 2.68, "excess_of_the_least_direct_gap_over_the_band_gap_by_DD-RSH-CAM_in_eV": 0.03, "electronic_permittivity_by_r²SCAN": 5.26, "inverse_range_of_the_screening_in_Å⁻¹": 1.23}, "structure": {"cell": {"a": 8.902, "c": 6.631}, "sites": [["Pb", "4d", 0, 0.5, 0.25], ["Pb", "8h", 0.1453, 0.1641, 0], ["O", "8g", 0.3289, 0.8289, 0.25], ["O", "8h", 0.0945, 0.6342, 0]], "relaxed_in": "r²SCAN", "starting_structure": "a measured one from the Crystallography Open Database"}, "notes_on_the_results": {"notes": ["The share at long range is the inverse of the electronic permittivity, which by perturbation theory in r²SCAN is 5.26, the mean of the principal values 5.21, 5.21 and 5.35.", "The inverse range, μ = 1.23 Å⁻¹, is fitted to the screening, as calculated at 1186 wavevectors in the random-phase approximation on r²SCAN's bands.", "Band gap in DD-RSH-CAM, with spin–orbit coupling: 2.68 eV, indirect, from M to Γ. The least direct gap is 2.71 eV, at Γ. Without the coupling the band gap is 2.74 eV. The change that the coupling makes was found on a coarser k-mesh."]}, "run_times": {"this_calculation": ["r²SCAN DFPT permittivity and Born charges with their ground state (28 atoms, 36 k-points, further k-points of its own for the field's response): 29 s on 16 vCPUs (AMD EPYC).", "RPA@r²SCAN dielectric matrix at one q-point with its ground state (28 atoms, 2 k-points, 2,192 empty bands, 100 eV screening cutoff): 1.9 min on 16 vCPUs (AMD EPYC).", "DD-RSH-CAM single point, 2 runs (28 atoms): 50 s (8 k-points) and 77 s (16 k-points) on 16 vCPUs (AMD EPYC).", "r²SCAN+SOC single point with band energies (28 atoms, 3×3×3 k-mesh, with a search for the band edges over many further k-points): 19 s on 16 vCPUs (AMD EPYC).", "DD-RSH-CAM's screened stand-in single point with band energies (28 atoms, 8 k-points, bands at 2 k-points): 72 s on 16 vCPUs (AMD EPYC).", "DD-RSH-CAM+SOC single point (28 atoms, 8 k-points): 11 min on 32 vCPUs (AMD EPYC).", "Together these used 7.3 vCPU-hours."]}}